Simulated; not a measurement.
{"formula": "WMoSe3S", "space_group": "P-6m2", "property": "Seebeck coefficient against doping and temperature", "of": {"carriers": "holes"}, "method": {"name": "Boltzmann equation at a constant relaxation time, on r²SCAN's bands with spin–orbit coupling and without rVV10", "program": "The DFT code and BoltzTraP2 26.3.1", "known_error": "In our tests on 18 doped crystals with gaps under 1 eV in r²SCAN, it missed 76 measured coefficients by 24 μV/K in the median, and nine in ten by under 100. Our checks add no k-points between the lines that a note describes, so a value can occasionally be off by several times what they show, above all where many bands cross near an edge, as in a supercell."}, "notes": ["The undoped values hang on the gap, and the coefficient above all on the assumption that electrons and holes have the same relaxation time. At 300 K they hold only for a perfect crystal, since a real one's defects can outnumber so few carriers.", "Each mass is that of one parabolic band with as many holes and the same conductivity or Seebeck coefficient. Those are of the holes alone, and count the undoped crystal's own among them.", "While one sign of carrier conducts, the coefficient depends on how the relaxation time changes with energy, and not on its length. The second set of values has scattering in proportion to the density of states, which in doped crystals missed measurements by more, nearly always falling short, and sometimes had the wrong sign.", "Doping only moves the Fermi level in the static crystal's bands, which is crude at 10²¹ per cm³. Phonon drag and polarons are left out, and whether the crystal can be so doped or so heated isn't calculated."], "caution": "Some of these results are doubtful; see the notes after them.", "values": {"net_doping_per_cm3": [1e+18, 1e+19, 1e+20, 1e+21], "seebeck_coefficient_microvolt_per_K": {"300 K": [454, 261, 107, 35], "600 K": [484, 363, 183, 72], "900 K": [-31, 345, 240, 107]}, "seebeck_coefficient_with_scattering_by_density_of_states_microvolt_per_K": {"300 K": [395, 199, 59, 1], "600 K": [378, 294, 123, 15], "900 K": [-206, 209, 169, 33]}, "seebeck_coefficient_by_axis_microvolt_per_K": {"a": {"300 K": [452, 259, 106, 35], "600 K": [481, 362, 182, 69], "900 K": [-40, 341, 239, 104]}, "c": {"300 K": [552, 344, 140, null], "600 K": [601, 406, 208, null], "900 K": [null, null, null, null]}}, "conductivity_over_relaxation_time_1e18_per_ohm_m_s": {"300 K": [0.041, 0.4, 3.2, 23], "600 K": [0.036, 0.32, 3.0, 23], "900 K": [0.17, 0.32, 2.7, 22]}, "conductivity_over_relaxation_time_by_axis_1e18_per_ohm_m_s": {"a": {"300 K": [0.06, 0.58, 4.7, 34], "600 K": [0.052, 0.47, 4.3, 33], "900 K": [0.26, 0.47, 3.9, 32]}, "c": {"300 K": [0.0022, 0.024, 0.31, null], "600 K": [0.0032, 0.031, 0.33, null], "900 K": [null, null, null, null]}}, "undoped_seebeck_coefficient_microvolt_per_K": {"300 K": -226, "600 K": -164, "900 K": -123}, "undoped_seebeck_coefficient_with_scattering_by_density_of_states_microvolt_per_K": {"300 K": -300, "600 K": -315, "900 K": -263}, "undoped_seebeck_coefficient_by_axis_microvolt_per_K": {"a": {"300 K": -237, "600 K": -174, "900 K": -131}, "c": {"300 K": 1267, "600 K": 717, "900 K": null}}, "undoped_conductivity_over_relaxation_time_1e18_per_ohm_m_s": {"300 K": 2.5e-05, "600 K": 0.017, "900 K": 0.18}, "undoped_conductivity_over_relaxation_time_by_axis_1e18_per_ohm_m_s": {"a": {"300 K": 3.7e-05, "600 K": 0.025, "900 K": 0.27}, "c": {"300 K": 5.3e-07, "600 K": 0.00057, "900 K": null}}, "undoped_carriers_of_each_sign_per_cm3": {"300 K": 250000000000000.0, "600 K": 1.8e+17, "900 K": 2.2e+18}, "fermi_level_below_the_valence_band_top_eV": {"300 K": [-0.08, -0.01, 0.08, 0.34], "600 K": [-0.21, -0.09, 0.05, 0.32], "900 K": [-0.3, -0.19, 0.0, 0.3]}, "conductivity_mass_in_electron_masses": {"300 K": [0.69, 0.71, 0.87, 1.2], "600 K": [0.86, 0.87, 0.95, 1.2], "900 K": [0.99, 0.99, 1.0, 1.3]}, "seebeck_mass_in_electron_masses": {"300 K": [0.73, 0.74, 0.84, 1.2], "600 K": [0.84, 0.84, 0.89, 1.2], "900 K": [0.94, 0.94, 0.98, 1.3]}, "highest_power_factor_over_relaxation_time_1e10_W_per_m_K2_s": {"300 K": 3.8, "600 K": 12, "900 K": 25}, "doping_at_that_power_factor_per_cm3": {"300 K": 6e+19, "600 K": 1e+21, "900 K": 1e+21}, "seebeck_coefficient_at_that_power_factor_microvolt_per_K": {"300 K": 132, "600 K": 72, "900 K": 107}, "with_a_coefficient_of_at_least_100_microvolt_per_K": {"highest_power_factor_over_relaxation_time_1e10_W_per_m_K2_s": {"600 K": 11}, "doping_at_that_power_factor_per_cm3": {"600 K": 2e+20}, "seebeck_coefficient_at_that_power_factor_microvolt_per_K": {"600 K": 127}}, "gap_of_these_bands_eV": 0.58}, "structure": {"cell": {"a": 3.267, "c": 25.942}, "sites": [["W", "1a", 0, 0, 0], ["W", "1b", 0, 0, 0.5], ["Mo", "2h", "1/3", "2/3", 0.2458], ["Se", "2g", 0, 0, 0.1814], ["Se", "2g", 0, 0, 0.3102], ["Se", "2h", "1/3", "2/3", 0.4353], ["S", "2h", "1/3", "2/3", 0.059]], "relaxed_in": "r²SCAN+rVV10", "starting_structure": "a calculated one from the Alexandria database"}, "ground_state": {"method": "r²SCAN+rVV10", "program": "dft", "energy_above_hull_meV_per_atom": 11, "magnetic_order": "none"}, "notes_on_the_results": {"notes": ["The undoped crystal's own electrons and holes change the coefficient by 10 μV/K or more up to 10¹⁸ per cm³ at 600 K and up to 10¹⁹ at 900 K, and the second set's often at heavier doping and lower temperature too. Those values, of which some even have their sign reversed, hang on the gap, and on giving electrons and holes the same relaxation time. r²SCAN usually makes a gap too narrow. HSE06 gives these bands a gap of 0.79 eV.", "The bands have a gap of 0.58 eV, against a gap of 0.68 eV without spin–orbit coupling.", "The sums count the calculated bands' states within 1.2 eV of the band edges, with BoltzTraP2's limit on the Fermi function's argument (fd._FD_XMAX) set to 60. For the second set, our script finds the mean squared velocity at each energy in bins of 0.005 meV, on up to eight randomly shifted k-meshes.", "BoltzTraP2 interpolated the bands from 177 k-points that symmetry leaves distinct, and misses further points near the edges by about 1 meV. The crystal's lattice planes lie up to 25.9 Å apart, so each k-point near a band edge was put on a line of 16 across the zone, at right angles to those planes. As a check, the sums were repeated with lines of half as many, and with a Fourier series that is smoother from one line to the next, each time with other random shifts. That changes the given tables of Seebeck coefficients and conductivities by 5% or less, with a coefficient's size taken as at least 86 μV/K and at most 500. Any that it changes by over 5%, or doesn't give, is null, as is an axis's coefficient wherever its conductivity is. So is any mass or power factor that rests on one, or itself changes by over 10%, or whose best doping isn't settled.", "The values without an axis are for grains of all orientations side by side. It can conduct under 5% as well along c as it does at best, so the coefficient there is of little use, and a few carriers of the other sign can set it.", "The highest power factor is sought among the dopings of 10¹⁷ to 10²¹ per cm³ that give the coefficient the carriers' own sign, and leave the Fermi level within 0.5 eV of the gap. At 600 and 900 K it is still rising at one of those limits. At 600 K its coefficient is under 100 μV/K in size, so the carriers' own conduction of heat would leave a poor thermoelectric.", "The remaining notes are on the crystal's structure and ground state.", "The crystal's relaxation began in space group P3m1 with 12 atoms in the primitive cell, and ended within 0.03 Å of the higher symmetry of space group P-6m2.", "At its size, the gap in r²SCAN+rVV10 is typically 20 to 40% too narrow, by our tests, and can be under half the real one."]}, "run_times": {"this_property": ["r²SCAN single point, 2 runs (12 atoms): 10 s (49 k-points) and 26 s (288 k-points) on 4 vCPUs (AMD EPYC).", "r²SCAN single point with band energies (12 atoms, 200 k-points, bands at 79 k-points): 20 s on 16 vCPUs (AMD EPYC).", "r²SCAN single point with band energies (12 atoms, 200 k-points, bands at 25 k-points): 37 s on 4 vCPUs (AMD EPYC).", "r²SCAN+SOC single point with band energies, 3 runs (12 atoms, 162 k-points): from 30 s (bands at 38 k-points) to 34 s (bands at 7 k-points) on 16 vCPUs, summing to 96 s.", "r²SCAN+SOC single point with band energies (12 atoms, 162 k-points, bands at 130 k-points): 3.3 min on 16 vCPUs (Intel Xeon).", "BoltzTraP2, band interpolation and Boltzmann transport, 3 runs (12 atoms, 20 bands): from 18 s (101 irreducible k-points) to 61 s (177 irreducible k-points) on 4 vCPUs (AMD EPYC), summing to 2.0 min.", "Together these used 97 vCPU-minutes."]}}